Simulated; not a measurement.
{"formula": "Sc4OsGa3", "space_group": "P4/mmm", "property": "Bader charges", "method": {"name": "r²SCAN, with Bader's analysis of the density", "program": "our DFT code", "known_error": "In our tests on over 100 crystals, our DFT code's and VASP's mean charges of an element differed by 0.01 e in the median, and by about 0.3 e at most, in perchlorates, where our DFT code's match a calculation with all the electrons."}, "notes": ["Sites are numbered by element in the order of the structure's list, and are given only where an element's atoms differ by 0.05 e or more.", "A Bader charge is not an oxidation state: in a salt it's usually smaller, and in an alloy it also counts how the atoms share the space.", "Our own script averages the atoms' charges, and gives any maximum of the density on a bond between two like atoms of a non-metal or metalloid to those atoms.", "Electrons between the atoms, as in an electride, count as an atom's unless the density has a maximum there.", "The values leave out spin–orbit coupling."], "structure": {"cell": {"a": 3.296, "c": 13.341}, "sites": [["Sc", "2g", 0, 0, 0.1129], ["Sc", "2g", 0, 0, 0.3692], ["Os", "1c", 0.5, 0.5, 0], ["Ga", "1d", 0.5, 0.5, 0.5], ["Ga", "2h", 0.5, 0.5, 0.2388]], "relaxed_in": "r²SCAN", "starting_structure": "a calculated one from the Alexandria database"}, "values": {"mean_charges_e": {"Sc": 1.45, "Os": -1.92, "Ga": -1.29}, "charges_of_unlike_sites_e": {"Sc1": 1.51, "Sc2": 1.39, "Ga1": -1.4, "Ga2": -1.24}, "mean_basin_volumes_Å3": {"Sc": 11.4, "Os": 25.6, "Ga": 24.6}}, "ground_state": {"method": "r²SCAN", "program": "our DFT code", "energy_above_hull_meV_per_atom": 10, "magnetic_order": "none"}, "run_times": {"this_property": ["Our DFT code, r²SCAN single point with Bader charges (8 atoms, 676 k-points): 38 s on 4 vCPUs (Intel Xeon)."]}}